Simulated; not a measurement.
{"formula": "Ba2AlMoO6", "space_group": "C2/m", "property": "effective masses", "method": {"name": "r²SCAN+U without spin–orbit coupling or phonons, as the bare bands' conductivity masses, averaged over each edge's carriers at 300 K", "program": "The DFT code and BoltzTraP2 26.3.1"}, "notes": ["A carrier's mass is the harmonic mean over directions.", "The distance to the next band is the least at one k-point, among the states within 0.1 eV of the edge.", "The masses are averaged over magnetic domains.", "The moments are held in their order, which a real crystal may have lost at 300 K. Another order, even of nearly the same energy, can halve or double a heavy mass.", "Values are capped at 50 mₑ. A heavier mass is only rough, and the interpolation's noise can make it far too light.", "These masses can depend strongly on the U, and with the same U two codes differed by a quarter in one of our tests. Real carriers in such a crystal may hop as small polarons, which are left out.", "The remaining notes are on the crystal's structure and ground state.", "The gap in r²SCAN+U may be too narrow, but a U on Mo or W can also open a gap in a crystal that is really a metal.", "r²SCAN+U can choose the wrong magnetic order, or give one to a crystal that really has none.", "A U can give moments to a compound with one d electron that really has none, as it does the metal SrVO₃, and VO₂, whose ions really pair.", "With a U, an order of the d orbitals can distort a crystal far more than it really does."], "caution": "Some of these results are doubtful; see the notes after them.", "structure": {"cell": {"a": 10, "b": 5.674, "c": 9.868, "beta": 107.46}, "sites": [["Ba", "4i", 0.1273, 0, 0.382], ["Ba", "4i", 0.2845, 0, 0.8501], ["Al", "4i", 0.3917, 0, 0.2116], ["Mo", "2a", 0, 0, 0], ["Mo", "2d", 0, 0.5, 0.5], ["O", "4i", 0.205, 0, 0.1128], ["O", "4i", 0.3715, 0, 0.6073], ["O", "8j", 0.0402, 0.2552, 0.8808], ["O", "8j", 0.1157, 0.2766, 0.6458]], "relaxed_in": "r²SCAN+U (U = 2.7 eV on Mo)", "starting_structure": "a calculated one from the Alexandria database"}, "values": {"electron_mass_mₑ": 6.6, "electron_masses_by_direction_mₑ": {"along a": 3.0, "along b": 9.4, "normal to the ab plane": "over 50"}, "electron_density_of_states_mass_mₑ": 6.3, "effective_density_of_conduction_states_at_300_K_per_cm3": 4e+20, "distance_to_the_next_conduction_band_of_its_spin_eV": 0.05, "hole_mass_mₑ": 9.8, "hole_masses_by_direction_mₑ": {"at 5° from [101]": 4.9, "along b": 13, "at 5° from [10−1]": 42}, "hole_density_of_states_mass_mₑ": 12, "effective_density_of_valence_states_at_300_K_per_cm3": 1e+21, "distance_to_the_next_valence_band_of_its_spin_eV": 0.0}, "ground_state": {"method": "r²SCAN+U", "program": "dft", "energy_above_hull_meV_per_atom": 70, "magnetic_order": "antiferromagnetic"}, "notes_on_the_results": {"notes": ["Electrons: 2.99 mₑ along a, 9.44 along b and 89 normal to the ab plane, with a harmonic mean of 6.65. Their density-of-states mass, with all bands and valleys, is 6.28 mₑ. At the edge's own wavevector, the next band of its spin lies 0.17 eV higher. Among the states within 0.1 eV of the edge, that vertical distance falls to about 0.05 eV.", "The magnetic cell is twice as large as the crystal's primitive cell. That folds the bands, so the next band can be the same one, brought from another wavevector.", "The remaining notes are on the crystal's structure and ground state.", "The crystal's relaxation began in space group R-3m with 20 atoms in the primitive cell, and didn't keep that symmetry."], "on_the_method": {"known_error": "We have no test on magnets or on bands as narrow as its electrons' and holes', whose masses depend strongly on the functional and the U, and whose real carriers often hop as small polarons."}}, "run_times": {"this_property": ["r²SCAN+U single point with band energies, 5 runs (40 atoms, 96 k-points, spin-polarised): from 61 s (bands at 41 k-points) to 5.4 min (bands at 320 k-points) on 16 vCPUs (AMD EPYC), summing to 14 min.", "BoltzTraP2, band interpolation and Boltzmann transport (40 atoms, 8 bands, 356 irreducible k-points): 4 s on 4 vCPUs (Intel Xeon).", "Together these used 3.7 vCPU-hours."]}}